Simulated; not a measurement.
{"material": "ZrO2 with Y on 6.25% of the cation sites, Ge on 3.12% of the cation sites and compensating vacancies on 1.56% of the O sites, stress-free", "series": ["Fluorite oxides with 2 Y on cation sites, 1 Ge on cation sites and 1 anion vacancy, in a cell of 32 formula units, stress-free: the host changes", "ZrO2 with 2 X on cation sites, 1 Ge on cation sites and 1 anion vacancy, in a cell of 32 formula units, stress-free: the element X changes", "ZrO2 with 2 Y on cation sites, 1 X on cation sites and 1 anion vacancy, in a cell of 32 formula units, stress-free: the element X changes", "ZrO2 with 2n Y on cation sites, n Ge on cation sites and n anion vacancies, in a cell of 32 formula units, stress-free: the number n changes"], "method": "Plane-wave PAW DFT in our DFT code, with static nuclei, in a neutral periodic cell of 32 formula units, Zr29Y2GeO63. Structures were searched with the learned potential PET-MAD, which also proposed the steps, and relaxed on r²SCAN+rVV10's forces at the k-point (¼, ¼, ¼). Values in r²SCAN, PBEsol and LDA are each relaxed again in that functional, on its own lattice, and HSE06's are single points on the r²SCAN+rVV10 structures. Energies, gaps and charges are taken on four k-points that include Γ, after a search for lower electronic states, which also tries spin in the main method, and in the others if the gap is narrow. A gap is between the last filled and the first empty level there, a defect's included. The smooth cutoff is centred at 570 eV, or 510 eV in HSE06. The cell's edges are free and its angles held, but for the monoclinic phase's own. The polar phase's long axis is a, its polar and spacer layers alternate along b, and its polar axis is c. Space groups are those of the pure oxides. Each phase was tested for a plateau by relaxing its atoms further, towards 0.001 eV/Å, and then its cell if they moved, and any fall of over 0.5 meV per formula unit was kept. The cations are in one fixed quasi-random arrangement. Coordinations are Hoppe's effective ones, with their weighted bond lengths. PET-MAD tried each compensating vacancy or guest anion on each site in turn, separately in each stress-free phase. The search for the tetragonal phase leans against forms in which Hf and Zr lose their eighth bond, and of two searches for a sevenfold phase, one that keeps it whole is preferred to one that half collapses. Two cells' levels are lined up by the mean electrostatic potential at their O atoms. There is no vibrational, surface or interface energy.", "known_errors": ["The checks against measurements give mean differences, for r²SCAN+rVV10 unless another method is named. Our marks were set beforehand. A value's is in brackets, and changes between compositions or stresses have to be within 50% of their size, with 80% going the right way.", "The polar phase's lattice constants, against measured ones of HfO2 with Ce, Y or Zr and of ZrO2: 0.6% off on 16 values (mark 1%). This met our marks.", "The HSE06 gap, against a film of Hf0.5Zr0.5O2: 6% too high on 1 value (mark 10%). This met our marks.", "The tetragonal phase's energy over the monoclinic's at 0 K, against the heats of that change in hot HfO2 and ZrO2: 28% too high on 2 values (mark 30%); the change is 98% off. This missed our marks.", "Whether the dopants with which one lab found a high remanent polarisation (Y, La, Sr, Ba, Nd, Sm and Er) favour polar over monoclinic HfO2, at 6.25%, more than those with a low one (Al, Ga, In, Mg, Co and Ni): 42 of 42 pairs go the right way. This met our marks. The order within either group wasn't tested.", "Which way HfO2's phases move with more Y, Sr, Ba, Mg or Ce, against experiment: 5 of 6 go the right way. This met our marks. The wrong one is Mg's.", "Other dopants weren't checked, nor the effects of vacancies or strain.", "VASP's r²SCAN+rVV10 differs by 6% on 23 energies (of 36 meV per formula unit on average).", "In undoped crystals, on 33 energies (of 47 meV per formula unit on average), the differences from the RPA are 6% for r²SCAN+rVV10, 33% for r²SCAN, 13% for PBEsol, 35% for LDA and 50% for HSE06.", "A doped cell's stress-free phases are searched twice, the second time harder. So a lower form may remain.", "Another quasi-random arrangement of the dopants changed 84 energies between phases by 24% on average, and 28 meV per formula unit at most."], "energy_over_the_polar_phase_meV_per_formula_unit": {"monoclinic (P2₁/c)": {"r²SCAN+rVV10": -19.8, "r²SCAN": -36.5, "PBEsol": -38.8, "LDA": -23.3, "HSE06": -50.4, "methods_agree_on_the_sign": "yes"}, "antipolar orthorhombic (Pbca)": {"r²SCAN+rVV10": -8.0, "r²SCAN": -2.8, "PBEsol": -5.3, "LDA": -6.0, "HSE06": 1.8, "methods_agree_on_the_sign": "too close to tell"}, "tetragonal (P4₂/nmc)": {"r²SCAN+rVV10": -27.6, "r²SCAN": -20.7, "PBEsol": -26.0, "LDA": -44.2, "HSE06": -19.2, "methods_agree_on_the_sign": "yes"}}, "lowest_of_these": {"r²SCAN+rVV10": "tetragonal", "r²SCAN": "monoclinic", "PBEsol": "monoclinic", "LDA": "tetragonal", "HSE06": "monoclinic"}, "r²SCAN+rVV10_over_the_polar_phase_in_two_other_quasi_random_arrangements_searched_once_meV_per_formula_unit": [{"monoclinic": -10.5, "antipolar": -6.8, "tetragonal": -24.3}, {"monoclinic": -21.9, "antipolar": -9.1, "tetragonal": -37.6}], "changes": {"from": "ZrO2, stress-free", "the monoclinic (P2₁/c) phase's energy over the polar phase's, in meV per formula unit": {"r²SCAN+rVV10": 14.4, "r²SCAN": 13.9, "PBEsol": 13.9, "LDA": 16.2, "HSE06": 12.3, "methods_agree_on_the_sign": "yes"}, "the antipolar orthorhombic (Pbca) phase's energy over the polar phase's, in meV per formula unit": {"r²SCAN+rVV10": 5.8, "r²SCAN": 7.2, "PBEsol": 5.9, "LDA": 7.2, "HSE06": 9.2, "methods_agree_on_the_sign": "yes"}, "the tetragonal (P4₂/nmc) phase's energy over the polar phase's, in meV per formula unit": {"r²SCAN+rVV10": -54.4, "r²SCAN": -51.1, "PBEsol": -52.0, "LDA": -54.3, "HSE06": -50.9, "methods_agree_on_the_sign": "yes"}, "the polar phase's gap, in eV": {"r²SCAN+rVV10": -0.33, "r²SCAN": -0.32, "PBEsol": -0.28, "LDA": -0.27, "HSE06": -0.35, "methods_agree_on_the_sign": "yes"}, "the polar phase's last filled and first empty levels, in eV": {"HSE06": [0.05, -0.3]}}, "phases": {"polar orthorhombic (Pca2₁)": {"search": "PET-MAD relaxed 91 starts, of which 91 kept this phase, and r²SCAN+rVV10 refined 14.", "r²SCAN+rVV10": {"a_b_c_A": [5.269, 5.079, 5.107], "volume_per_cation_site_A3": 34.16, "by_element": {"Y": {"coordination": 6.7, "bond_A": 2.268, "bader_charge_e": 2.25}, "Zr": {"coordination": 6.6, "bond_A": 2.141, "bader_charge_e": 2.69}, "Ge": {"coordination": 4.0, "bond_A": 1.806, "bader_charge_e": 2.48}, "O": {"coordination": 3.2, "bond_A": 2.125, "bader_charge_e": -1.35}}, "mean_anion_shifts_from_fluorite_A": {"tetragonal_along_a": 0.335, "polar_along_c": 0.245, "antipolar_along_c": 0.231}, "rms_shift_from_the_pure_phase_A": 0.15}, "r²SCAN": {"a_b_c_A": [5.286, 5.09, 5.119]}, "PBEsol": {"a_b_c_A": [5.254, 5.068, 5.094]}, "LDA": {"a_b_c_A": [5.204, 5.034, 5.055]}, "gap_eV": {"r²SCAN+rVV10": 4.07, "r²SCAN": 4.08, "PBEsol": 3.59, "LDA": 3.63, "HSE06": 5.17}, "lowest_sites_found": [{"what": "anion vacancy", "bonded_sites": ["Ge", "Zr", "Zr"], "nearest_dopant_A": 2.1}]}, "monoclinic (P2₁/c)": {"search": "PET-MAD relaxed 91 starts, of which 91 kept this phase, and r²SCAN+rVV10 refined 18.", "r²SCAN+rVV10": {"a_b_c_A": [5.317, 5.162, 5.229], "angles_deg": [90.0, 90.0, 99.4], "volume_per_cation_site_A3": 35.4, "by_element": {"Y": {"coordination": 6.6, "bond_A": 2.258, "bader_charge_e": 2.24}, "Zr": {"coordination": 6.6, "bond_A": 2.138, "bader_charge_e": 2.68}, "Ge": {"coordination": 4.7, "bond_A": 1.856, "bader_charge_e": 2.46}, "O": {"coordination": 3.3, "bond_A": 2.129, "bader_charge_e": -1.34}}}, "r²SCAN": {"a_b_c_A": [5.35, 5.183, 5.226], "angles_deg": [90.0, 90.0, 99.6]}, "PBEsol": {"a_b_c_A": [5.314, 5.158, 5.213], "angles_deg": [90.0, 90.0, 99.8]}, "LDA": {"a_b_c_A": [5.259, 5.116, 5.181], "angles_deg": [90.0, 90.0, 99.7]}, "gap_eV": {"r²SCAN+rVV10": 4.13, "r²SCAN": 4.14, "PBEsol": 3.51, "LDA": 3.53, "HSE06": 5.21}, "last_filled_and_first_empty_levels'_shifts_from_the_polar_phase_eV": {"HSE06": [-0.01, 0.02]}, "lowest_sites_found": [{"what": "anion vacancy", "bonded_sites": ["Ge", "Zr", "Zr"], "nearest_dopant_A": 2.1}]}, "antipolar orthorhombic (Pbca)": {"search": "PET-MAD relaxed 91 starts, of which 91 kept this phase, and r²SCAN+rVV10 refined 7.", "r²SCAN+rVV10": {"a_b_c_A": [5.263, 5.053, 5.082], "volume_per_cation_site_A3": 33.79, "by_element": {"Y": {"coordination": 6.8, "bond_A": 2.272, "bader_charge_e": 2.25}, "Zr": {"coordination": 6.6, "bond_A": 2.143, "bader_charge_e": 2.68}, "Ge": {"coordination": 5.7, "bond_A": 1.921, "bader_charge_e": 2.52}, "O": {"coordination": 3.3, "bond_A": 2.135, "bader_charge_e": -1.35}}}, "r²SCAN": {"a_b_c_A": [5.273, 5.067, 5.097]}, "PBEsol": {"a_b_c_A": [5.252, 5.044, 5.071]}, "LDA": {"a_b_c_A": [5.213, 5.007, 5.03]}, "gap_eV": {"r²SCAN+rVV10": 4.1, "r²SCAN": 4.12, "PBEsol": 3.6, "LDA": 3.6, "HSE06": 5.21}, "last_filled_and_first_empty_levels'_shifts_from_the_polar_phase_eV": {"HSE06": [-0.16, -0.11]}, "lowest_sites_found": [{"what": "anion vacancy", "bonded_sites": ["Ge", "Zr", "Zr", "Zr"], "nearest_dopant_A": 2.2}]}, "tetragonal (P4₂/nmc)": {"search": "PET-MAD relaxed 107 starts, of which 107 kept this phase, and r²SCAN+rVV10 refined 18.", "r²SCAN+rVV10": {"a_b_c_A": [5.101, 5.167, 5.101], "volume_per_cation_site_A3": 33.61, "by_element": {"Y": {"coordination": 7.9, "bond_A": 2.32, "bader_charge_e": 2.27}, "Zr": {"coordination": 6.7, "bond_A": 2.154, "bader_charge_e": 2.69}, "Ge": {"coordination": 4.0, "bond_A": 1.787, "bader_charge_e": 2.49}, "O": {"coordination": 3.3, "bond_A": 2.14, "bader_charge_e": -1.35}}, "rms_shift_from_the_pure_phase_A": 0.17, "share_of_Hf_and_Zr_with_eight_bonds_of_those_that_vacancies_allow": 0.99}, "r²SCAN": {"a_b_c_A": [5.11, 5.192, 5.11]}, "PBEsol": {"a_b_c_A": [5.089, 5.146, 5.089]}, "LDA": {"a_b_c_A": [5.051, 5.089, 5.051]}, "gap_eV": {"r²SCAN+rVV10": 4.56, "r²SCAN": 4.57, "PBEsol": 4.06, "LDA": 4.07, "HSE06": 5.69}, "last_filled_and_first_empty_levels'_shifts_from_the_polar_phase_eV": {"HSE06": [-0.18, 0.35]}, "lowest_sites_found": [{"what": "anion vacancy", "bonded_sites": ["Zr", "Zr", "Zr", "Zr"], "nearest_dopant_A": 4.0}]}, "non-polar orthorhombic (Pbcn)": {"search": "PET-MAD relaxed 147 starts, of which 0 kept this phase, and r²SCAN+rVV10 refined 2.", "not_found": "In r²SCAN+rVV10 it relaxed to a structure nearer to the tetragonal phase. It ended 0.24 Å rms from the pure tetragonal phase, with 1 atom over 0.7 Å from its sites, and 12% of the way to the polar phase. That end lies at +8.5 meV per formula unit from the polar phase."}}, "r²SCAN+rVV10_structure_of_the_polar_phase": {"cell_A": [[10.538, 0.0, 0.0], [0.0, 10.158, 0.0], [0.0, 0.0, 10.213]], "fractional_positions": {"Y": "0.0119 0.0092 0.0018; 0.5118 0.5055 0.4983", "Zr": "0.0156 0.0042 0.5054; 0.9809 0.2336 0.2640; 0.9879 0.2410 0.7461; 0.0071 0.5102 0.9935; 0.0133 0.5115 0.4996; 0.9870 0.7436 0.2589; 0.9824 0.7426 0.7505; 0.2341 0.0090 0.2495; 0.2358 0.0075 0.7525; 0.2639 0.2448 0.9951; 0.2639 0.2383 0.4960; 0.2365 0.5084 0.7510; 0.2701 0.7414 0.0037; 0.2613 0.7414 0.5004; 0.5146 0.0114 0.9973; 0.5124 0.0037 0.4995; 0.4855 0.2439 0.2494; 0.4848 0.2413 0.7475; 0.5174 0.5090 0.9977; 0.4900 0.7437 0.2474; 0.4828 0.7422 0.7477; 0.7319 0.0102 0.2485; 0.7349 0.0084 0.7496; 0.7681 0.2445 0.9978; 0.7623 0.2435 0.5033; 0.7389 0.5107 0.2466; 0.7335 0.5086 0.7481; 0.7672 0.7462 0.9981; 0.7611 0.7414 0.4985", "Ge": "0.2514 0.4991 0.2567", "O": "0.1329 0.1625 0.1354; 0.1144 0.1374 0.3813; 0.1355 0.1403 0.6259; 0.1223 0.1508 0.8729; 0.1634 0.4012 0.3751; 0.0757 0.4024 0.6629; 0.1758 0.4087 0.9269; 0.1466 0.5873 0.1461; 0.1087 0.6537 0.3912; 0.1338 0.6410 0.6336; 0.1125 0.6465 0.8867; 0.0764 0.8993 0.1823; 0.1832 0.9095 0.4301; 0.0681 0.9068 0.6785; 0.1889 0.9049 0.9255; 0.3821 0.1162 0.1246; 0.3632 0.0994 0.3751; 0.3830 0.1110 0.6217; 0.3678 0.1076 0.8742; 0.3200 0.3650 0.1686; 0.4182 0.3342 0.4157; 0.3205 0.3484 0.6654; 0.4284 0.3457 0.9205; 0.4017 0.6199 0.1173; 0.3507 0.6007 0.3585; 0.3777 0.6125 0.6260; 0.3640 0.6082 0.8743; 0.3191 0.8441 0.1778; 0.4331 0.8310 0.4295; 0.3188 0.8465 0.6741; 0.4322 0.8423 0.9271; 0.6352 0.1466 0.1238; 0.6100 0.1410 0.3745; 0.6341 0.1409 0.6245; 0.6144 0.1472 0.8751; 0.5791 0.4031 0.1712; 0.6855 0.3984 0.4113; 0.5749 0.4028 0.6829; 0.6865 0.4110 0.9293; 0.6442 0.6415 0.1234; 0.6216 0.6469 0.3688; 0.6352 0.6466 0.6274; 0.6150 0.6448 0.8747; 0.5668 0.9115 0.1752; 0.6797 0.9096 0.4271; 0.5659 0.9103 0.6790; 0.6807 0.9129 0.9283; 0.8762 0.1184 0.1342; 0.8645 0.1090 0.3775; 0.8854 0.1062 0.6263; 0.8601 0.1156 0.8724; 0.8662 0.3713 0.1633; 0.9314 0.3407 0.4310; 0.8213 0.3443 0.6740; 0.9349 0.3441 0.9182; 0.8965 0.6222 0.1222; 0.8656 0.6051 0.3749; 0.8837 0.6075 0.6238; 0.8657 0.6022 0.8747; 0.8203 0.8496 0.1749; 0.9269 0.8444 0.4271; 0.8167 0.8433 0.6741; 0.9246 0.8378 0.9167"}}, "run_times": ["one phase's search with PET-MAD, and its r²SCAN+rVV10 relaxations in our DFT code, 20 runs (95 atoms): 302 to 1,780 s each on 8 vCPUs (AMD EPYC, Intel Xeon).", "tighter r²SCAN+rVV10 relaxations of the phases in our DFT code, 12 runs (95 atoms): 36 to 373 s each on 8 vCPUs (AMD EPYC, Intel Xeon).", "r²SCAN+rVV10 single points in our DFT code, with a search for lower electronic states and Bader charges (95 atoms): 2,328 s on 8 vCPUs (Intel Xeon).", "the phases, bands and saddle relaxed again in r²SCAN, in our DFT code, with steps from PET-MAD (95 atoms): 1,555 s on 8 vCPUs (Intel Xeon).", "tighter r²SCAN relaxations of the phases in our DFT code (95 atoms): 786 s on 8 vCPUs (AMD EPYC).", "r²SCAN single points in our DFT code, with a search for lower electronic states (95 atoms): 754 s on 8 vCPUs (Intel Xeon).", "the phases, bands and saddle relaxed again in PBEsol, in our DFT code, with steps from PET-MAD (95 atoms): 1,220 s on 8 vCPUs (Intel Xeon).", "tighter PBEsol relaxations of the phases in our DFT code (95 atoms): 259 s on 8 vCPUs (Intel Xeon).", "PBEsol single points in our DFT code, with a search for lower electronic states (95 atoms): 709 s on 8 vCPUs (Intel Xeon).", "the phases, bands and saddle relaxed again in LDA, in our DFT code, with steps from PET-MAD (95 atoms): 1,302 s on 8 vCPUs (Intel Xeon).", "tighter LDA relaxations of the phases in our DFT code (95 atoms): 193 s on 8 vCPUs (Intel Xeon).", "LDA single points in our DFT code, with a search for lower electronic states (95 atoms): 265 s on 8 vCPUs (Intel Xeon).", "HSE06 single points in our DFT code, with a search for lower electronic states (95 atoms): 2,851 s on 16 vCPUs (Intel Xeon).", "r²SCAN+rVV10 single points in our DFT code, with a search for lower electronic states, 2 runs (95 atoms): 115 to 698 s each on 8 vCPUs (AMD EPYC, Intel Xeon).", "HSE06 single points in our DFT code, with a search for lower electronic states (95 atoms): 12 s on one H100."]}